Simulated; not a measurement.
{"formula": "Mg2ZnAs2", "space_group": "P3m1", "property": "lattice thermal conductivity", "of": {"temperature_K": 300}, "method": {"name": "the phonons' Boltzmann equation with three-phonon, four-phonon and isotope scattering, and wave-like tunnelling between branches, on forces from r²SCAN", "program": "The DFT code, phono3py 4.13 and FourPhonon 1.3, with our own scripts for the force constants", "known_error": "In our test of r²SCAN near 300 K on 7 crystals with such strongly damped phonons, it was typically a factor of 1.4 from the measured value, and mostly too low."}, "notes": ["Mg and Zn are ordered here on sites with like surroundings, over which a real sample may mix them at random. The conductivity is the ordered model's. Scattering by disorder is left out, so the disordered alloy's may be several times lower, above all where it mixes unlike masses.", "The conductivity is a mean over directions, for the perfect lattice as it is at 0 K, whether or not that survives to this temperature.", "The force constants were fitted to the forces in 166 randomly displaced supercells, with Born charges found by perturbation theory with r²SCAN.", "The strongest bonds set the cubic forces' share, which says little of a loosely held atom.", "The carriers' medians are weighted by the heat that each mode carries, and that of the free path needn't be the product of the other two. These medians follow whichever modes still carry the heat, so more scattering can raise them.", "Branches are counted from the lowest at each wavevector.", "The phonons' mesh has 2,601 wavevectors, and a listed mode's share of the heat is that of all its equivalent wavevectors together. The modes nearest Γ also stand for the longer waves that the mesh misses, so their shares, and those of the lowest frequencies, depend on the mesh.", "Tunnelling between branches is in the conductivity, and is left out of the shares of the heat and of the medians.", "An element's sites are numbered in the order in which the structure lists them.", "Wavevectors q are in the reciprocal axes of the conventional cell."], "caution": "Some of these results are doubtful; see the notes after them.", "structure": {"cell": {"a": 4.142, "c": 6.735}, "sites": [["Mg", "1a", 0, 0, 0], ["Mg", "1b", "1/3", "2/3", 0.3626], ["Zn", "1c", "2/3", "1/3", 0.7362], ["As", "1a", 0, 0, 0.6083], ["As", "1c", "2/3", "1/3", 0.1384]], "relaxed_in": "r²SCAN", "starting_structure": "a calculated one from the Materials Project"}, "values": {"conductivity_W_per_m_K": 1.8, "conductivity_by_axis_W_per_m_K": {"a": 2.1, "b": 2.1, "c": 1.2}, "isotopically_pure_conductivity_W_per_m_K": 1.8, "conductivity_in_100_nm_grains_W_per_m_K": 1.5, "conductivity_by_axis_within_one_100_nm_grain_W_per_m_K": {"a": 1.7, "b": 1.7, "c": 1.0}, "frequency_below_which_heat_is_carried_in_100_nm_grains_cm-1": {"50%": 65, "90%": 137}, "percent_of_heat_by_the_lowest_three_branches_in_100_nm_grains": 72, "lattice_thermal_diffusivity_mm2_per_s": 0.92, "isochoric_heat_capacity_MJ_per_m3_K": 1.94, "heat_carriers": {"median_free_path_nm": 8.6, "median_speed_km_per_s": 2.4, "median_lifetime_ps": 3.9, "percent_of_heat_capacity_that_carries_half_the_heat": 1.4}, "frequency_below_which_heat_is_carried_cm-1": {"50%": 57, "90%": 123}, "percent_of_heat_by_frequency_cm-1": {"0 to 20": 5, "20 to 40": 25, "40 to 60": 21, "60 to 80": 20, "80 to 100": 9, "100 to 120": 8, "120 to 140": 3, "140 to 160": 2, "160 to 180": 2, "over 180": 5}, "percent_of_heat_by_branch": {"1": 16, "2": 36, "3": 26, "4": 7, "5": 7, "6": 1, "7 to 15": 8}, "modes_that_carry_the_most_heat": [{"branch": 3, "at": "q = (1/17, 0, 0)", "equivalent_wavevectors": 6, "frequency_cm-1": 28, "speed_km_per_s": 5.1, "lifetime_ps": 23, "percent_of_heat": 6.3}, {"branch": 2, "at": "q = (1/17, 1/17, 0)", "equivalent_wavevectors": 6, "frequency_cm-1": 28, "speed_km_per_s": 2.9, "lifetime_ps": 54, "percent_of_heat": 3.7}, {"branch": 2, "at": "q = (1/17, 0, 0)", "equivalent_wavevectors": 6, "frequency_cm-1": 15, "speed_km_per_s": 2.8, "lifetime_ps": 40, "percent_of_heat": 3.4}, {"branch": 2, "at": "q = (1/17, 0, 1/9)", "equivalent_wavevectors": 6, "frequency_cm-1": 23, "speed_km_per_s": 2.8, "lifetime_ps": 32, "percent_of_heat": 2.4}, {"branch": 3, "at": "q = (0, 1/17, 1/9)", "equivalent_wavevectors": 6, "frequency_cm-1": 38, "speed_km_per_s": 4.8, "lifetime_ps": 8.8, "percent_of_heat": 1.9}, {"branch": 3, "at": "q = (0, 0, 1/9)", "equivalent_wavevectors": 2, "frequency_cm-1": 28, "speed_km_per_s": 4.9, "lifetime_ps": 16, "percent_of_heat": 1.5}, {"branch": 3, "at": "q = (1/17, 1/17, 0)", "equivalent_wavevectors": 6, "frequency_cm-1": 47, "speed_km_per_s": 4.6, "lifetime_ps": 7.7, "percent_of_heat": 1.3}, {"branch": 3, "at": "q = (1/17, 1/17, 1/9)", "equivalent_wavevectors": 12, "frequency_cm-1": 52, "speed_km_per_s": 4.5, "lifetime_ps": 4.2, "percent_of_heat": 1.3}], "heat_capacity_weighted_anharmonic_linewidth_percent_of_frequency": 4.1, "cubic_forces_at_classical_thermal_displacements_percent_of_harmonic": 22, "four_phonon_percent_of_heat_carrying_phonons_scattering": 12, "tunnelling_percent_of_conductivity": 12}, "ground_state": {"method": "r²SCAN", "program": "dft", "energy_above_hull_meV_per_atom": 9, "magnetic_order": "none"}, "notes_on_the_results": {"notes": ["The conductivity would be 13% higher without four-phonon scattering, and unchanged in the relaxation-time approximation.", "Our own correction for the longest sound waves, which phono3py's mesh samples poorly, gives 8% of the conductivity.", "The grains' walls are taken to scatter every phonon. The conductivity in grains includes 0.21 W/(m K) of tunnelling, which was calculated again with the walls' scattering added to the modes' widths. The values by axis within one grain include tunnelling.", "Tunnelling isn't calculated again for the mean values without four-phonon scattering and with one isotope of each element, but is held at 0.21 W/(m K).", "By the fitted force constants, the lowest optical mode at Γ is 93 cm⁻¹, moving the atoms mostly perpendicular to c, with 66% of its kinetic energy on As (34% on As2 and 32% on As1), 18% on Mg (11% on Mg2) and 15% on Zn; and the lowest mode of the waves that double the cell, at A, is 45 cm⁻¹, moving the atoms mostly perpendicular to c, with 63% of its kinetic energy on As (38% on As2 and 26% on As1), 19% on Zn and 17% on Mg (12% on Mg1). A mode can be low because its atoms are heavy, so these shares needn't show which atom is held most loosely.", "At 300 K its phonons are strongly damped. Heat then also shifts their frequencies, which is left out, and can change the value by a third or more.", "A separate calculation of its harmonic spectrum, by frozen waves, found no imaginary mode at its own wavevectors.", "The remaining notes are on the crystal's structure and ground state.", "At its size, the gap in r²SCAN is typically 20 to 40% too narrow, by our tests, and can be under half the real one."]}, "run_times": {"this_property": ["Drawing of randomly displaced supercells: 1 s on 4 vCPUs (Intel Xeon).", "r²SCAN single point, 164 runs: from 5 s (20 atoms, 12 k-points) to 2.0 min (25 atoms, 18 k-points) on 4 vCPUs, summing to 51 min.", "r²SCAN single point, 6 runs (30 atoms, 18 k-points): 7 to 20 s each on 16 vCPUs, summing to 79 s.", "r²SCAN DFPT permittivity and Born charges with their ground state (5 atoms, 288 k-points, 1,536-point k-mesh for the density and further k-points of its own for the field's response): 3.2 min on 4 vCPUs (Intel Xeon Platinum 8488C).", "phono3py and FourPhonon, phonon Boltzmann transport with three-phonon scattering and randomly sampled four-phonon processes, after a fit of force constants to given forces (5 atoms, 2,601 three-phonon q-points): 3.5 min on 16 vCPUs (AMD EPYC).", "Together these used 4.9 vCPU-hours."]}}